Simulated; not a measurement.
{"property": "capture of carriers at a defect's level", "host": "diamond", "formula": "C", "space_group": "Fd-3m", "defect": "S on a site of C next to a vacancy of C", "symbol": "S_C–v_C", "level": "(-1/-2)", "series": ["Capture at the levels of S_C–v_C in diamond", "Capture at the (-1/-2) level of S_C in diamond, alone and with a neighbouring defect", "Capture at the (-1/-2) level of v_C in diamond, alone and with a neighbouring defect"], "method": "Every value is calculated by DFT, and not measured, in our plane-wave PAW DFT code. Each is under its method's name: the screened hybrid HSE06; DD-r²SCAN, which is r²SCAN with a share of 1/ε∞ = 0.173 of unscreened exact exchange; the middle-range hybrid HISS; or plain r²SCAN, whose gap is too narrow. The cell has 216 sites, on r²SCAN's lattice, with a shifted 2×2×2 k-mesh and smooth cutoffs centred on 390 eV (HSE06, DD-r²SCAN, HISS and r²SCAN). Each charge's start came from a search of many sites, shapes and spins in r²SCAN and HSE06, on an earlier build. HSE06 relaxed those starts. To find two states that a downhill path joins, one charge's structure is then given the other charge and relaxed. Each method relaxed both states at those spins, and followed each along the line through the minima, with closed shells kept unpolarised. Lower electronic states were searched for at both minima's structures, and not at the other points. The points take a looser SCF tolerance than the default, which moved a test's energy by under 0.2 meV. Where the carrier leaves its orbital on the defect, the difference of the two curves is extended as a straight line. Levels have Kumagai and Oba's correction (Phys. Rev. B 89, 195205), and count from that method's own band edges. Cross-sections follow Alkauskas, Yan and Van de Walle (Phys. Rev. B 90, 075202), on each method's anharmonic curves. All take HSE06's electron–phonon coupling with the bands within 26 meV of the edge, uncorrected for the cell's charge, and a point charge's Sommerfeld factor at HSE06's harmonic mean mass. That analysis is by our own code. There is no spin–orbit coupling, dispersion term, vibrational entropy or narrowing of the gap by vibrations.", "lab_check": {"result": "This kind missed most of the marks that were set before it was compared with measurements. Only its levels passed. The figures are HSE06's, mostly for Si, Ge and GaN, and no gate oxide or silicon nitride was checked.", "levels": "Passed in HSE06 and DD-r²SCAN, and missed in the other two. 55 of 57 were found, and missed by 0.13 eV on average (10% of the gap), and by up to 0.67. DD-r²SCAN's missed by 0.13, HISS's by 0.18 and r²SCAN's by 0.28. Differences within a host missed by 0.14 eV, which is 90% of their mean size, though those over 0.2 eV had the right sign in 93% of pairs. The only three in oxides (Ga₂O₃ and ZnO) were all about 0.4 eV too shallow (34 to 71% of their depth). HSE06's gaps of GaN and AlN are 8% too narrow, and the other hybrids' 5 to 16% too wide. Oxides' gaps may be further off.", "relaxation_energies": "Missed. 20 were too large by 0.17 eV on average (53% of the measured mean), as an offset and not a factor, and the other hybrids' were larger still. In GaN about 0.07 eV of that comes from how the measured ones are defined. Changes within a host were good to 28%, and those over 0.1 eV had the right sign in 96% of pairs. Ten phonon energies were 37% too low, largely as they leave out the ions beyond the cell.", "light": "Missed. All 16 energies were too low, by 0.45 eV on average (17%; DD-r²SCAN's missed by 12% and HISS's by 11%) and by up to 1.3 in ZnO, though changes over 0.2 eV within a host all had the right sign. Ten widths in GaN were within 11% on average, but their order was unreliable.", "cross_sections": "Missed badly. 30 of 44 got a value. The 16 that release under three times their relaxation energy were off by a median factor of 10, and by up to 10⁵. The other 14 were off by a median factor of about 6,000, and by up to 10¹⁰ or more, nearly all too low, as were all 7 at attractive centres.", "barriers": "Missed. The cross-sections' own had a value for only 11, which missed by 0.02 eV on average, or as much as their size. Of the 16 classical barriers on the curves, 8 were under 0.1 eV, and the rest were 0.12 to 2.3 eV. So a high barrier or a small cross-section here doesn't show that the real capture is slow."}, "known_error": "A random sample, of 69 levels of 25 defects, was repeated in HSE06 in a cell about twice as large, at one k-point. In gaps over 2 eV the levels moved by 0.3% of the gap on average, the relaxation energies by 1.5% of their mean and the barriers by 5% of theirs. In narrower gaps those were 1.3%, 7% and 27%, the last mostly in a few cases. Cross-sections typically moved under twofold, but at worst by over 10⁵ (in Ge). By the later, fuller set of those repeats, about one in nine distances between the minima, and one in seven Huang–Rhys factors, moved by 10% or more. Searching 26 crossings in all coordinates changed their barriers by about 20% of their mean, and lowered 5 by over 0.1 eV. In a small cell, VASP's HSE06 repeated 172 sums of the two relaxation energies to 0.3% of their mean in the wider gaps, and to 0.5% in the narrower. In one more it ended in another electronic state, and was 55% higher. A barrier that rests on an extended curve is rough. Searching 61 defects again, with three times the random moves, found a lower state at 7 of their 183 stable charges (4%).", "definitions": "Q is the mass-weighted distance along the straight line from the higher charge's minimum (x = 0) to the lower's (x = 1). A charge's relaxation energy is its energy at the other's structure above its own minimum. Its phonon energy is from the cell's curvature along Q about that minimum, and its Huang–Rhys factor counts the phonons in its relaxation. A barrier on the curves is the least classical energy at which the two states meet, with the carrier at its band's edge. Tunnelling or a crossing off the line can make a real activation energy far lower, and a repulsive centre's field adds to it. Marcus's is (released − λ)²/4λ, for the mean relaxation energy λ, where the two are within twofold. A capture is inverted if it releases more than the final charge's relaxation energy. Light's energies are vertical ones, between the level and that band's edge. They're given where they lie in the gap and both charges keep the carrier on the defect, and don't show that it glows. A width is at half height, for a Gaussian. It takes one vibration along the line for all those in the cell, and so is narrower than they would give wherever soft and stiff ones both take part. A cross-section is for direct capture by many phonons alone, into one final structure, and is the coefficient over √(3kT/m), with the density-of-states mass. It leaves out capture through excited or hydrogen-like states, other vibrations, Auger capture and light, so a real one can be far larger. The carrier is taken to be in its band, though many oxides trap holes by themselves. A host's atom between the sites, with an empty site beside it, has sometimes just swung aside by about 1 Å, with its bonds whole. A small v is a vacancy.", "band_gap_eV": {"HSE06": 5.29, "DD-r²SCAN": 5.59, "HISS": 6.02, "r²SCAN": 4.36}, "level_above_valence_band_eV": {"HSE06": 4.6, "DD-r²SCAN": 4.75, "HISS": 5.15, "r²SCAN": 4.0}, "distance_between_the_minima_u½Å": {"HSE06": 0.45, "DD-r²SCAN": 0.44, "HISS": 0.72, "r²SCAN": 0.42}, "longest_move_of_an_atom_Å": {"HSE06": 0.04, "DD-r²SCAN": 0.04, "HISS": 0.09, "r²SCAN": 0.04}, "states": [{"charge": -1, "net_spin_μB": 1, "structure_in_HSE06": "One S lies about midway between a 4-fold site of C and a 4-fold site of C, both empty, with 6 C at 1.97 Å.", "relaxation_energy_eV": {"HSE06": 0.18, "DD-r²SCAN": 0.19, "HISS": 0.24, "r²SCAN": 0.17}, "phonon_energy_meV": {"HSE06": 88, "DD-r²SCAN": 89, "HISS": 63, "r²SCAN": 88}, "Huang_Rhys_factor": {"HSE06": 2.1, "DD-r²SCAN": 2.1, "HISS": 3.7, "r²SCAN": 1.9}}, {"charge": -2, "net_spin_μB": 0, "structure_in_HSE06": "One S lies about midway between a 4-fold site of C and a 4-fold site of C, both empty, with 6 C at 2.00 Å.", "relaxation_energy_eV": {"HSE06": 0.18, "DD-r²SCAN": 0.18, "HISS": 0.2, "r²SCAN": 0.16}, "phonon_energy_meV": {"HSE06": 88, "DD-r²SCAN": 89, "HISS": 57, "r²SCAN": 88}, "Huang_Rhys_factor": {"HSE06": 2.1, "DD-r²SCAN": 2.1, "HISS": 3.6, "r²SCAN": 1.9}}], "electron_capture": {"reaction": "S_C–v_C(-1) + e⁻ → S_C–v_C(-2)", "centre": "repulsive", "energy_released_eV": {"HSE06": 0.69, "DD-r²SCAN": 0.83, "HISS": 0.87, "r²SCAN": 0.36}, "barrier_on_the_curves_eV": {"r²SCAN": 0.06}, "Marcus's_barrier_eV": {"HSE06": 0.35, "DD-r²SCAN": 0.57, "HISS": 0.49, "r²SCAN": 0.06}, "emitted_light_eV": {"HSE06": 0.51, "DD-r²SCAN": 0.65, "HISS": 0.67, "r²SCAN": 0.19}, "its_width_at_0_K_eV": {"HSE06": 0.3, "DD-r²SCAN": 0.3, "HISS": 0.24}, "absorbed_light_that_frees_the_carrier_eV": {"HSE06": 0.87, "DD-r²SCAN": 1.02, "HISS": 1.11, "r²SCAN": 0.52}, "doubts_on_the_cross_section": "In HSE06 the capture releases over three times its relaxation energy, where one vibration gives far too little, and other routes usually take over.", "direct_multiphonon_cross_section_at_300_K_cm²": {"HSE06": 1.8e-20, "DD-r²SCAN": 2.6e-21, "HISS": 8.6e-23, "r²SCAN": 3.5e-19}, "its_range_among_the_hybrids_in_decades": 2.3, "in_HSE06": {"coupling_eV_per_u½Å": 0.044, "coupling_taken_at": "S_C–v_C(-2)", "Sommerfeld_factor_at_300_K": 0.00065, "coefficient_at_300_K_cm³_per_s": 3e-13, "cross_section_cm²": {"150 K": 1.7e-21, "450 K": 6.4e-20}, "its_activation_energy_near_300_K_eV": 0.08}}, "hole_capture": {"reaction": "S_C–v_C(-2) + h⁺ → S_C–v_C(-1)", "centre": "attractive", "energy_released_eV": {"HSE06": 4.6, "DD-r²SCAN": 4.75, "HISS": 5.15, "r²SCAN": 4.0}, "barrier_rests_on_an_extended_curve_in": "HISS", "barrier_on_the_curves_eV": {"HSE06": "over 2.5", "DD-r²SCAN": "over 2.5", "HISS": "over 2.5", "r²SCAN": "over 2.5"}, "Marcus's_barrier_eV": {"HSE06": "over 2.5", "DD-r²SCAN": "over 2.5", "HISS": "over 2.5", "r²SCAN": "over 2.5"}, "emitted_light_eV": {"HSE06": 4.42, "DD-r²SCAN": 4.57, "HISS": 4.91, "r²SCAN": 3.83}, "its_width_at_0_K_eV": {"HSE06": 0.3, "DD-r²SCAN": 0.3, "HISS": 0.29, "r²SCAN": 0.29}, "absorbed_light_that_frees_the_carrier_eV": {"HSE06": 4.79, "DD-r²SCAN": 4.94, "HISS": 5.35, "r²SCAN": 4.16}, "doubts_on_the_cross_section": "In HSE06 the capture releases over three times its relaxation energy, where one vibration gives far too little, and other routes usually take over. An attractive centre often captures much faster through its hydrogen-like states.", "direct_multiphonon_cross_section_at_300_K_cm²": {"HSE06": "under 1e-24", "DD-r²SCAN": "under 1e-24", "HISS": "under 1e-24", "r²SCAN": "under 1e-24"}, "in_HSE06": {"coupling_eV_per_u½Å": 0.0096, "coupling_taken_at": "S_C–v_C(-1)", "Sommerfeld_factor_at_300_K": 32.0}}, "agreement_between_methods": {"the_level_lies": {"in the gap's upper half": "HSE06, DD-r²SCAN, HISS and r²SCAN"}, "the_lower_barrier_on_the_curves_is": {"the electron's": "HSE06, DD-r²SCAN, HISS and r²SCAN"}, "the_electron's_capture_is": {"inverted": "HSE06, DD-r²SCAN, HISS and r²SCAN"}, "the_hole's_capture_is": {"inverted": "HSE06, DD-r²SCAN, HISS and r²SCAN"}, "range_of_λ_among_the_hybrids_as_percent_of_its_mean": 19}, "atoms_in_HSE06": {"orbital_that_takes_the_carrier": "By Löwdin's projections at x = 0.5 and one k-point, which can make like atoms differ, it has 23% on S1 (mostly s), 8% on C3 (mostly p), 8% on C6 (mostly p), 8% on C5 (mostly p), 8% on C2 (mostly p) and 8% on C4 (mostly p), and 5% on the half of the atoms that is furthest from the defect.", "bonds_and_near_distances_that_change_most_Å_from_-1_to_-2": ["C6–S1 1.974 → 2.002", "C3–S1 1.974 → 2.001", "C5–S1 1.974 → 2.001", "C1–S1 1.974 → 2.001", "C2–S1 1.974 → 2.001", "C4–S1 1.974 → 2.001"], "columns": "atom | place at x = 0, in Å from the defect's middle | move to x = 1, in Å | moments at x = 0 and 1, in μB", "nearest_atoms": ["S1 | 0.00 0.00 0.00 | 0.00 0.00 0.00 | 0.18 0.00", "C1 | -1.34 -0.54 -1.34 | -0.02 0.02 -0.02 | 0.07 0.00", "C2 | -1.34 1.34 0.54 | -0.02 0.02 -0.02 | 0.07 0.00", "C3 | -0.54 -1.34 1.34 | 0.02 -0.02 0.02 | 0.07 0.00", "C4 | 0.54 1.34 -1.34 | -0.02 0.02 -0.02 | 0.07 0.00", "C5 | 1.34 -1.34 -0.54 | 0.02 -0.02 0.02 | 0.07 0.00", "C6 | 1.34 0.54 1.34 | 0.02 -0.02 0.02 | 0.07 0.00"]}, "curves_in_HSE06": {"columns": "x | Q in u½Å | the cell's energy in eV above its own minimum, of S_C–v_C(-1) | of S_C–v_C(-2). Brackets mark a point that the curve leaves out, as one charge's electrons are changing their state there or before it, and a dash one that wasn't obtained.", "points": ["-3.78 | -1.69 | 2.598 | 3.989", "-2.77 | -1.24 | 1.399 | 2.515", "-1.81 | -0.81 | 0.599 | 1.414", "-0.87 | -0.39 | 0.140 | 0.634", "0.00 | 0.00 | 0.000 | 0.182", "0.25 | 0.11 | 0.011 | 0.103", "0.50 | 0.22 | 0.046 | 0.046", "0.75 | 0.34 | 0.103 | 0.011", "1.00 | 0.45 | 0.184 | 0.000", "1.87 | 0.84 | 0.647 | 0.142", "2.79 | 1.25 | 1.443 | 0.603", "3.72 | 1.66 | 2.572 | 1.404", "4.69 | 2.10 | 4.098 | 2.605"]}, "host_crystal": {"primitive_cell_Å": ["0.0000 1.7799 -1.7799", "-1.7799 -1.7799 0.0000", "0.0000 1.7799 1.7799"], "supercell_matrix": [[-3, 0, 3], [-3, 0, -3], [-3, -6, -3]], "nearest_image_Å": 10.7, "means_over_directions_in_r²SCAN": {"optical_permittivity": 5.78, "static_permittivity": 5.78}, "masses_of_one_band_and_valley_in_HSE06": {"electron": {"density_of_states": 0.48, "harmonic_mean": 0.37}, "hole": {"density_of_states": 0.61, "harmonic_mean": 0.33}}}, "run_times": ["HSE06 relaxation and search for lower electronic states in our DFT code, 3 runs (215 atoms): 22 to 25 s each on one H100.", "HSE06 in our DFT code: both charges' relaxations, the points of both curves, and the searches for lower electronic states (215 atoms): 156 s on one H100.", "HSE06 relaxation of the perfect supercell, and band edges in the primitive cell, in our DFT code (216 atoms): 9 s on one H200.", "HSE06 electron–phonon couplings with the band edges in our DFT code (215 atoms): 109 s on one H100.", "DD-r²SCAN in our DFT code: both charges' relaxations, the points of both curves, and the searches for lower electronic states (215 atoms): 166 s on one H100.", "DD-r²SCAN relaxation of the perfect supercell, and band edges in the primitive cell, in our DFT code (216 atoms): 15 s on one H200.", "HISS in our DFT code: both charges' relaxations, the points of both curves, and the searches for lower electronic states (215 atoms): 225 s on one H100.", "HISS relaxation of the perfect supercell, and band edges in the primitive cell, in our DFT code (216 atoms): 27 s on one H200.", "r²SCAN in our DFT code: both charges' relaxations, the points of both curves, and the searches for lower electronic states (215 atoms): 732 s on 32 vCPUs (AMD EPYC 9755).", "r²SCAN relaxation of the perfect supercell, and band edges in the primitive cell, in our DFT code (216 atoms): 27 s on 32 vCPUs (Intel Xeon)."]}